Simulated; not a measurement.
{"subject": "Segregation of Al in place of Rh to the Σ3 (111)[1-10] symmetric tilt boundary of RhAl (CsCl type)", "series": ["Guests in place of Rh at the Σ3 (111)[1-10] symmetric tilt boundary of RhAl (CsCl type), in which the guest changes", "Al in place of Rh at the grain boundaries of RhAl (CsCl type), in which the boundary changes"], "method": "Plane-wave PAW r²SCAN, at a cutoff of 450 eV, with no spin–orbit coupling, zero-point energy or entropy. The periodic cell has 112 sites and one guest for every 0.61 nm² of the boundary, 8.4 Å from its images. Its size is fixed, and its second boundary, whose atoms are held, is 12.4 Å away. The learned potential PET-MAD proposed forms at the boundary from 24 starts. r²SCAN relaxed 2 of those forms, mostly the likeliest to be lowest. The perfect crystal, in a cell of 128 sites, was searched likewise. A guest beside a vacancy wasn't tried, and a large one may lie lower there. Relaxations ran to 0.015 eV/Å, looser than the program's default, on 6 k-points with a Gaussian smearing of 0.25 eV. Each energy is a single point on 39 k-points, at a smearing of 0.15 eV, with a search for lower electronic states, extrapolated to no smearing. In those the program solves a few k-points and interpolates to the rest, which isn't its default, and the search's trials take a coarser mesh. The other cells' meshes are about as dense. The other methods are such single points on r²SCAN's lowest structures, scaled to their own volume of RhAl: PBEsol (360 eV, lengths × 0.9977) and RPBE (360 eV, lengths × 1.0142). Neighbours are an element's atoms up to 1.25 times as far as its nearest. A Bader charge is left out where the program warned that the basins are ill-defined. A segregation energy is a form's energy less that of the guest's lowest form in the perfect crystal, so a negative one means that the boundary binds it. Whether the guest would dissolve or precipitate isn't tested.", "known_errors": "In our tests on 6 cases in conducting compounds, twice the area moved the lowest segregation energy by 0.03 eV on average (3% of the mean size, and at most 0.05 eV), and the change in the work of separation by 0.02 eV on average (2% of the mean size, and at most 0.03 eV). Harder searches on other potentials found a form over 0.05 eV lower, in the bulk or at the boundary, in 1 of 20 random cases, and on the faces in 1 of 20. The wider cells were of NiAl, RuAl and TiN, the searches were in those, ZrN and TaN, and neither had a silicide or an antisite.", "lab_check": "Too few measurements could be compared to pass or fail our segregation energies in conducting compounds. Against the only one, a loosely measured free energy in NiAl, r²SCAN bound the guest too strongly, by 438% of the measured size.", "clean_boundary": {"method": "r²SCAN", "crystal": "CsCl type", "sigma": 3, "disorientation_deg": 60.0, "energy_J_m2": 1.667, "excess_volume_A": 0.4, "work_of_separation_J_m2": 3.26, "roomiest_hole_radius_A": 2.08, "roomiest_hole_radius_in_the_bulk_A": 1.67, "repeat_in_coincidence_cells": 1, "found_by": "A search of 989 trials on interatomic potentials, ranked by the learned PET-MAD, varied the grains' slide, the boundary's number of atoms and its repeat, at the crystal's composition. r²SCAN relaxed the lowest candidates, and this is the lowest of those that ended soundly, or the simplest that ties with it."}, "in_the_perfect_crystal": [{"form": "in place of Rh", "r²SCAN": {"site_without_the_guest": {"neighbours": "8 Al at a mean 2.58 Å and 6 Rh at a mean 2.98 Å", "Voronoi_volume_A3": 13.2}, "guest_to_neighbours_A": {"Al": [2.65, 2.65, 2.65, 2.65, 2.65, 2.65, 2.65, 2.65], "Rh": [2.93, 2.93, 2.93, 2.93, 2.93, 2.93]}, "guest_Voronoi_volume_A3": 13.8, "largest_move_of_the_host_A": 0.07, "guest_Bader_charge_e": 0.91}}], "at_the_boundary": [{"form": "off its site, 0.4 Å from the plane, with one Rh site (the tightest) left empty 1.5 Å away", "such_places_per_nm2": 13.02, "r²SCAN": {"site_without_the_guest": {"neighbours": "7 Al at a mean 2.54 Å and 6 Rh at a mean 3.05 Å", "Voronoi_volume_A3": 14.4}, "guest_off_that_site_A": 1.51, "guest_to_neighbours_A": {"Rh": [2.44, 2.48, 2.48, 2.48], "Al": [2.67, 2.67, 2.67, 2.95, 2.95, 2.95, 3.27, 3.28, 3.28]}, "guest_Voronoi_volume_A3": 14.7, "largest_move_of_the_host_A": 0.12, "segregation_energy_eV": -1.8}}, {"form": "in place of Rh, on the plane (the roomiest site)", "such_places_per_nm2": 6.51, "r²SCAN": {"site_without_the_guest": {"neighbours": "8 Al at a mean 2.72 Å and 6 Rh at a mean 3.11 Å", "Voronoi_volume_A3": 16.2}, "guest_to_neighbours_A": {"Al": [2.81, 2.81, 2.84, 2.84, 2.84, 2.84, 2.85, 2.85], "Rh": [3.01, 3.01, 3.02, 3.02, 3.02, 3.02]}, "guest_Voronoi_volume_A3": 17.0, "largest_move_of_the_host_A": 0.13, "segregation_energy_eV": -0.78}}], "lowest_form": {"segregation_energy_eV": {"r²SCAN": -1.8, "PBEsol": -1.84, "RPBE": -1.7}, "agreement": "The methods agree on the sign. In r²SCAN, PBEsol and RPBE the boundary binds the guest. They span 0.14 eV, or 8% of the largest."}, "cohesion": {"method": "The cell is parted at a weak cut, though not the weakest, by 13 Å of vacuum, with a dipole correction, and relaxed. The change in the work of separation is the guest's energy on the faces less that in its lowest form at the boundary (Rice and Wang's measure), so a positive one strengthens it and a negative one embrittles it. This is ideal brittle parting, with no plasticity, and it matters only as far as the guest gathers there. r²SCAN relaxed 4 of the potential's forms on the faces.", "lab_check": "Too few measurements could be compared to pass or fail our changes to cohesion in conducting compounds. r²SCAN had the right sign for 0 of 2 guests that mechanical tests find to strengthen NiAl's boundaries, or for 2 of 2 with the guest left where the cut finds it. No other compound was checked.", "doubts": ["Some of these results are doubtful; see the notes after them."], "with_the_guest_in_its_lowest_form_on_or_just_under_either_face": {"form": "0.8 Å beyond the outermost plane of a face that ends in Rh, with one Rh site left empty 2.8 Å away", "r²SCAN": {"site_without_the_guest": {"neighbours": "4 Al at a mean 2.48 Å and 3 Rh at a mean 2.91 Å"}, "guest_off_that_site_A": 2.78, "guest_to_neighbours_A": {"Rh": [2.4, 2.4, 2.45], "Al": [2.72, 2.97, 2.98]}, "largest_move_of_the_host_A": 0.12, "guest_Bader_charge_e": 1.41, "change_in_work_function_eV": -0.2, "segregation_energy_eV": -3.58}, "change_in_work_of_separation_eV_per_guest": {"r²SCAN": -1.78, "PBEsol": -1.84, "RPBE": -1.46}, "at_this_coverage": {"r²SCAN": {"J_m2": -0.46, "percent_of_the_clean_work": -14.2}}, "agreement": "The methods agree on the sign. In r²SCAN, PBEsol and RPBE it lowers the work of this parting, which may not be the easiest. They span 0.38 eV, or 21% of the largest."}, "with_the_guest_left_where_that_cut_finds_it": {"form": "0.8 Å beyond the outermost plane of a face that ends in Rh, with one Rh site left empty on the other face", "r²SCAN": {"site_without_the_guest": {"neighbours": "7 Al at a mean 2.54 Å and 3 Rh at a mean 2.97 Å"}, "guest_to_neighbours_A": {"Rh": [2.47, 2.47, 2.47, 2.47], "Al": [2.86, 2.86, 2.86]}, "largest_move_of_the_host_A": 0.54, "guest_Bader_charge_e": 1.54, "change_in_work_function_eV": -0.21, "segregation_energy_eV": -2.93}, "change_in_work_of_separation_eV_per_guest": {"r²SCAN": -1.13, "PBEsol": -1.02, "RPBE": -0.85}, "at_this_coverage": {"r²SCAN": {"J_m2": -0.29, "percent_of_the_clean_work": -9.0}}, "agreement": "The methods agree on the sign. In r²SCAN, PBEsol and RPBE it lowers the work of this parting, which isn't the easiest. They span 0.28 eV, or 25% of the largest."}, "notes_on_the_results": {"doubts": ["So its faces are metastable, and the value of a guest that disturbs them is unsure by up to about 0.3 eV."]}}, "structure": {"about": "The lowest form at the boundary, relaxed in r²SCAN, in Å, from the guest outwards. The boundary is normal to z.", "cell": [[8.425, 0.0, 0.0], [4.212, 7.296, 0.0], [0.0, 0.0, 24.867]], "atoms": "Al 0.00 0.00 0.00; Rh 0.00 0.00 2.44; Rh 0.00 -2.44 0.43; Rh -2.11 1.22 0.43; Rh 2.11 1.22 0.43; Al 0.00 2.54 -0.85; Al 2.20 -1.27 -0.85; Al -2.20 -1.27 -0.85; Al 0.00 2.45 1.64; Al -2.12 -1.23 1.64; Al 2.12 -1.23 1.64; Al -2.03 1.17 -2.28; Al 2.03 1.17 -2.29; Al 0.00 -2.35 -2.29; Al 0.00 0.00 -3.99; Al -2.12 1.22 3.17; Al 2.12 1.22 3.17; Al 0.00 -2.44 3.17; Rh -2.12 -1.22 -3.28; Rh 2.12 -1.22 -3.28; Rh 0.00 2.45 -3.28; Rh 2.12 3.64 -1.54; Rh 4.21 0.02 -1.54; Rh 0.00 2.43 4.11; Rh -2.10 -1.21 4.11; Rh 2.10 -1.21 4.11; Rh 2.11 3.64 2.37; Rh 4.21 0.00 2.37; Rh -4.21 -2.43 0.42; Al 4.21 2.43 -0.82; Al 0.00 0.00 4.98; Al 4.21 2.43 1.67; Al -4.21 -2.43 -2.37; Rh 0.00 -2.42 -4.94; Rh -2.10 1.21 -4.94; Rh 2.10 1.21 -4.94; Al -4.21 -2.43 3.16; Rh 4.21 2.43 -3.27; Al 4.21 0.01 -4.08; Al 2.11 3.65 -4.08; Rh 0.00 -2.44 5.80; Rh -2.11 1.22 5.80; Rh 2.11 1.22 5.80; Al -2.11 -1.21 -5.80; Al 2.11 -1.21 -5.81; Al 0.00 2.43 -5.81; Rh 4.21 2.43 4.13; Al -4.21 0.00 4.92; Al -2.11 -3.65 4.92; Rh 0.00 0.00 -6.65; Rh -4.21 -2.43 -4.99; Al -2.11 -1.22 6.65; Al 2.11 -1.22 6.65; Al 0.00 2.44 6.65; Rh 6.30 3.64 -1.54; Rh 0.00 0.00 7.52; Al 4.21 2.43 -5.79; Rh -4.21 -2.43 5.80; Rh 6.31 3.64 2.37; Rh 4.21 0.01 -6.66; Rh 2.12 3.65 -6.66; Al 0.00 -2.43 -7.53; Al -2.10 1.22 -7.53; Al 2.11 1.22 -7.53; Al 4.21 2.43 6.66; Al 6.31 3.65 -4.08; Rh -2.11 -3.64 7.51; Rh 2.11 -3.64 7.51; Rh 4.21 0.00 7.51; Rh -2.10 -1.21 -8.34; Rh 2.11 -1.21 -8.34; Rh 0.00 2.44 -8.34; Al 0.00 -2.43 8.39; Al -2.11 1.22 8.39; Al 2.11 1.22 8.39; Al -6.31 -3.65 4.92; Al -4.21 -2.43 -7.54; Al 0.00 0.01 -9.29; Rh -2.11 -1.21 9.19; Rh 2.11 -1.21 9.19; Rh 0.00 2.44 9.19; Rh 4.21 2.44 -8.34; Al -4.21 -2.43 8.39; Rh 6.31 3.65 -6.66; Al 0.00 0.01 10.16; Al -2.10 -3.64 -9.30; Al 2.10 -3.64 -9.30; Al 4.21 0.01 -9.30; Rh 0.00 -2.43 -10.07; Rh -2.11 1.22 -10.07; Rh 2.11 1.22 -10.07; Rh 4.21 2.44 9.19; Al -2.11 -3.64 10.16; Al 2.11 -3.64 10.16; Al 4.21 0.00 10.16; Al -2.11 -1.21 -10.78; Al 2.11 -1.21 -10.78; Al 0.00 2.44 -10.78; Rh -4.21 -2.43 -10.07; Rh 0.00 -2.43 10.93; Rh -2.11 1.22 10.93; Rh 2.11 1.22 10.93; Al 4.21 2.44 -10.78; Al -2.11 -1.21 11.64; Al 2.11 -1.21 11.64; Al 0.00 2.44 11.64; Rh -4.21 -2.43 10.93; Rh 0.00 0.01 -12.01; Al 4.21 2.44 11.64; Rh -2.11 -3.64 -12.01; Rh 2.11 -3.64 -12.01; Rh 4.21 0.01 -12.01"}, "run_times": ["relaxations with the learned potential PET-MAD, which propose the guest's sites, 3 runs (112 to 128 atoms): 54 to 85 s each on 16 vCPUs (AMD EPYC).", "r²SCAN relaxation, 11 runs (112 to 128 atoms): 104 to 378 s each on 8 vCPUs (AMD EPYC, Intel Xeon).", "r²SCAN single point, with a search for lower electronic states, in the DFT code, 3 runs (112 to 128 atoms): 32 to 51 s each on one H100.", "r²SCAN single point, with a search for lower electronic states, in the DFT code, 2 runs (112 to 128 atoms): 31 to 47 s each on one H200.", "PBEsol stresses of the perfect crystal, for its lattice, in the DFT code (2 atoms): 10 s on 16 vCPUs (AMD EPYC).", "PBEsol single point, with a search for lower electronic states, in the DFT code (128 atoms): 138 s on 16 vCPUs (Intel Xeon).", "PBEsol single point, with a search for lower electronic states, in the DFT code, 2 runs (112 to 128 atoms): 20 to 21 s each on one H100.", "RPBE stresses of the perfect crystal, for its lattice, in the DFT code (2 atoms): 8 s on 16 vCPUs (AMD EPYC).", "RPBE single point, with a search for lower electronic states, in the DFT code (128 atoms): 112 s on 16 vCPUs (AMD EPYC).", "RPBE single point, with a search for lower electronic states, in the DFT code (128 atoms): 17 s on one H200.", "r²SCAN single point, with a search for lower electronic states, in the DFT code, 3 runs (112 atoms): 672 to 775 s each on 8 vCPUs (Intel Xeon).", "PBEsol single point, with a search for lower electronic states, in the DFT code, 4 runs (112 atoms): 255 to 636 s each on 8 vCPUs (AMD EPYC, Intel Xeon).", "RPBE single point, with a search for lower electronic states, in the DFT code, 4 runs (112 atoms): 332 to 572 s each on 8 vCPUs (AMD EPYC, Intel Xeon).", "r²SCAN relaxation, 2 runs (112 atoms): 10 to 14 s each on one H100.", "RPBE single point, with a search for lower electronic states, in the DFT code (112 atoms): 21 s on one H100."]}